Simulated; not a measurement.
{"formula": "Mg3CdO4", "space_group": "Pmn2_1", "property": "Raman spectrum", "method": {"name": "harmonic modes at Γ, from force constants, Born charges and Raman tensors by perturbation theory in r²SCAN, with Placzek's formula for a powder's areas at 532 nm and 300 K, off resonance", "program": "The DFT code, with our own scripts for the modes, their symmetries and their areas", "known_error": "In our tests on 40 insulators, half of 110 measured Raman lines were met within 1.4%, and nine in ten within 7%; the line of largest area was the one that is measured strongest in 8 of 10 crystals (whose spectra we took from memory), and no efficiency was set against a measured one."}, "notes": ["Strongest means of largest area. Widths aren't calculated, and a narrow line may stand taller.", "Only a few kinds of bond are examined in naming a mode's motion, so it may also stretch others.", "Stability away from Γ wasn't calculated.", "The remaining notes are on the crystal's structure and ground state.", "The gap in r²SCAN is typically 20 to 30% too narrow, by our tests."], "caution": "Some of these results are doubtful; see the notes after them.", "structure": {"cell": {"a": 6.705, "b": 5.798, "c": 5.269}, "sites": [["Mg", "2a", 0, 0.1748, 0], ["Mg", "4b", 0.2488, 0.6642, 0.0006], ["Cd", "2a", 0, 0.8355, 0.5057], ["O", "2a", 0, 0.1978, 0.6256], ["O", "2a", 0, 0.8402, 0.0797], ["O", "4b", 0.2311, 0.3457, 0.127]], "relaxed_in": "r²SCAN", "starting_structure": "a calculated one from the Alexandria database"}, "values": {"lines_allowed_by_symmetry": 45, "strongest_line_cm-1": 379, "strongest_line_percent_of_area": 17, "strongest_line_efficiency_1e-9_per_cm_per_sr": 19, "total_efficiency_1e-9_per_cm_per_sr": 120, "lines": [{"frequency_cm-1": 86, "symmetry": "A2", "area_percent_of_strongest": 22, "kinetic_energy_and_motion": "Cd 82%"}, {"frequency_cm-1": 97, "symmetry": "A1", "area_percent_of_strongest": 7, "kinetic_energy_and_motion": "Cd 86%"}, {"frequency_cm-1": 103, "symmetry": "B2", "area_percent_of_strongest": "<1", "kinetic_energy_and_motion": "Cd 94%"}, {"frequency_cm-1": 150, "symmetry": "B1", "area_percent_of_strongest": "<1", "kinetic_energy_and_motion": "Cd 42%, Mg 34%, O 24%"}, {"frequency_cm-1": 154, "symmetry": "A2", "area_percent_of_strongest": 2, "kinetic_energy_and_motion": "Mg 61%, O 38%"}, {"frequency_cm-1": 162, "symmetry": "A1", "area_percent_of_strongest": 4, "kinetic_energy_and_motion": "Cd 53%, Mg 27%, O 20%"}, {"frequency_cm-1": 171, "symmetry": "B2", "area_percent_of_strongest": "<1", "kinetic_energy_and_motion": "Cd 46%, Mg 32%, O 22%"}, {"frequency_cm-1": 194, "symmetry": "A1", "area_percent_of_strongest": "<1", "kinetic_energy_and_motion": "Mg 61%, O 35%"}, {"frequency_cm-1": 217, "symmetry": "A2", "area_percent_of_strongest": "<1", "kinetic_energy_and_motion": "Mg 66%, O 34%"}, {"frequency_cm-1": 224, "symmetry": "B2", "area_percent_of_strongest": 10, "kinetic_energy_and_motion": "Mg 64%, O 32%"}, {"frequency_cm-1": 228, "symmetry": "B1", "area_percent_of_strongest": 2, "kinetic_energy_and_motion": "Mg 64%, O 33%"}, {"frequency_cm-1": 280, "symmetry": "A2", "area_percent_of_strongest": 6, "kinetic_energy_and_motion": "Mg 56%, O 34%"}, {"frequency_cm-1": 312, "symmetry": "B1", "area_percent_of_strongest": "<1", "kinetic_energy_and_motion": "Mg 72%, O 26%"}, {"frequency_cm-1": 318, "symmetry": "A1", "area_percent_of_strongest": 7, "kinetic_energy_and_motion": "Mg 71%, O 28%"}, {"frequency_cm-1": 319, "symmetry": "A2", "area_percent_of_strongest": 9, "kinetic_energy_and_motion": "Mg 78%, O 22%"}, {"frequency_cm-1": 324, "symmetry": "B2", "area_percent_of_strongest": "<1", "kinetic_energy_and_motion": "O 57%, Mg 41%"}, {"frequency_cm-1": 359, "symmetry": "B1", "area_percent_of_strongest": 6, "kinetic_energy_and_motion": "Mg 67%, O 27%"}, {"frequency_cm-1": 360, "symmetry": "B2", "area_percent_of_strongest": "<1", "kinetic_energy_and_motion": "Mg 53%, O 45%"}, {"frequency_cm-1": 371, "symmetry": "A1", "area_percent_of_strongest": 27, "kinetic_energy_and_motion": "Mg 64%, O 30%"}, {"frequency_cm-1": 379, "symmetry": "A1", "area_percent_of_strongest": 100, "kinetic_energy_and_motion": "O 67%, Mg 32%"}, {"frequency_cm-1": 389, "symmetry": "B2", "area_percent_of_strongest": "<1", "kinetic_energy_and_motion": "Mg 63%, O 35%"}, {"frequency_cm-1": 411, "symmetry": "A1", "area_percent_of_strongest": 31, "kinetic_energy_and_motion": "Mg 69%, O 31%"}, {"frequency_cm-1": 421, "symmetry": "A2", "area_percent_of_strongest": 26, "kinetic_energy_and_motion": "O 86%"}, {"frequency_cm-1": 437, "symmetry": "B2", "area_percent_of_strongest": "<1", "kinetic_energy_and_motion": "Mg 75%, O 24%"}, {"frequency_cm-1": 443, "symmetry": "B2", "area_percent_of_strongest": 17, "kinetic_energy_and_motion": "O 83%"}, {"frequency_cm-1": 449, "symmetry": "A1", "area_percent_of_strongest": 18, "kinetic_energy_and_motion": "O 68%, Mg 31%"}, {"frequency_cm-1": 454, "symmetry": "B1", "area_percent_of_strongest": 29, "kinetic_energy_and_motion": "O 66%, Mg 33%"}, {"frequency_cm-1": 471, "symmetry": "A1", "area_percent_of_strongest": 83, "kinetic_energy_and_motion": "O 85%"}, {"frequency_cm-1": 482, "symmetry": "B1", "area_percent_of_strongest": 25, "kinetic_energy_and_motion": "O 89%; stretches Mg–O"}, {"frequency_cm-1": 494, "symmetry": "A2", "area_percent_of_strongest": 15, "kinetic_energy_and_motion": "O 64%, Mg 36%; stretches Mg–O"}, {"frequency_cm-1": 506, "symmetry": "B2", "area_percent_of_strongest": 5, "kinetic_energy_and_motion": "O 64%, Mg 36%; stretches Mg–O"}, {"frequency_cm-1": 510, "symmetry": "B1", "area_percent_of_strongest": 7, "kinetic_energy_and_motion": "O 73%, Mg 27%; stretches Mg–O"}, {"frequency_cm-1": 512, "symmetry": "A1", "area_percent_of_strongest": 25, "kinetic_energy_and_motion": "O 69%, Mg 31%; stretches Mg–O"}, {"frequency_cm-1": 518, "symmetry": "A2", "area_percent_of_strongest": 15, "kinetic_energy_and_motion": "O 66%, Mg 34%; stretches Mg–O"}, {"frequency_cm-1": 519, "symmetry": "B2", "area_percent_of_strongest": 4, "kinetic_energy_and_motion": "O 76%, Mg 24%; stretches Mg–O"}, {"frequency_cm-1": 522, "symmetry": "A1", "area_percent_of_strongest": 16, "kinetic_energy_and_motion": "O 73%, Mg 27%; stretches Mg–O"}, {"frequency_cm-1": 527, "symmetry": "B1", "area_percent_of_strongest": 15, "kinetic_energy_and_motion": "O 68%, Mg 32%; stretches Mg–O"}, {"frequency_cm-1": 529, "symmetry": "B2", "area_percent_of_strongest": 6, "kinetic_energy_and_motion": "O 77%, Mg 23%; stretches Mg–O"}, {"frequency_cm-1": 534, "symmetry": "A1", "area_percent_of_strongest": 35, "kinetic_energy_and_motion": "O 81%, Mg 19%; stretches Mg–O"}, {"frequency_cm-1": 540, "symmetry": "A2", "area_percent_of_strongest": "<1", "kinetic_energy_and_motion": "O 74%, Mg 26%; stretches Mg–O"}, {"frequency_cm-1": 544, "symmetry": "B2", "area_percent_of_strongest": 4, "kinetic_energy_and_motion": "O 79%, Mg 21%; stretches Mg–O"}, {"frequency_cm-1": 548, "symmetry": "B1", "area_percent_of_strongest": 3, "kinetic_energy_and_motion": "O 69%, Mg 31%; stretches Mg–O"}, {"frequency_cm-1": 555, "symmetry": "A1", "area_percent_of_strongest": 5, "kinetic_energy_and_motion": "O 79%, Mg 21%; stretches Mg–O"}, {"frequency_cm-1": 560, "symmetry": "A2", "area_percent_of_strongest": 3, "kinetic_energy_and_motion": "O 70%, Mg 30%; stretches Mg–O"}, {"frequency_cm-1": 588, "symmetry": "B2", "area_percent_of_strongest": 3, "kinetic_energy_and_motion": "O 76%, Mg 24%; stretches Mg–O"}], "optical_modes_by_where_symmetry_allows_them": {"Raman": "10A2", "Raman and infrared": "13A1 + 9B1 + 13B2"}, "mean_electronic_permittivity": 3.28}, "ground_state": {"method": "r²SCAN", "program": "dft", "energy_above_hull_meV_per_atom": 106, "magnetic_order": "none"}, "notes_on_the_results": {"notes": ["The line at 471 cm⁻¹ is 83% as strong as the strongest, so a small error could make them change places.", "In the vibration at 379 cm⁻¹, with the largest move of an atom taken as 0.1 Å, the first-order changes of length include −0.01 to +0.02 Å for Mg–O (1.96 to 2.00 Å long, and changing most at 1.98) and −0.10 to +0.01 Å for Cd–O (2.18 to 2.24 Å long, and changing most at 2.24).", "For the three strongest lines, the sites with at least 15% of the kinetic energy are: O2 (63%) and Mg2 (21%) in the A1 line at 379 cm⁻¹; O3 (52%) and O1 (26%) in the A1 line at 471 cm⁻¹; O3 (44%) and O2 (27%) in the A1 line at 534 cm⁻¹. An element's sites are numbered in the structure's order.", "With a least direct gap of only 2.86 eV in r²SCAN, the Raman strengths are rough, and in our test a gap of 1.2 eV gave ZnO the wrong strongest line. They grow fast as a gap narrows, so any error in the gap shows in them, and a laser of 2.33 eV that is near the real gap, or above it, gives other strengths, by resonance.", "Polar modes are given at their transverse frequencies, with only the Raman area that is scattered within about 15 cm⁻¹ of those. Their longitudinal and oblique waves scatter at other frequencies, up to 679 cm⁻¹, and are left out of the lines, the total and the shares.", "The remaining notes are on the crystal's structure and ground state.", "Another structure of this formula, one built by analogy with a form of Ca₃CdO₄, in space group Cmmm, lies 29 meV per atom below the crystal."]}, "run_times": {"this_property": ["r²SCAN DFPT Γ-point phonons, permittivity and Born charges with their ground state (16 atoms, 72 k-points, further k-points of its own for the field's response): 63 s on 16 vCPUs (AMD EPYC).", "r²SCAN DFPT Raman tensors and χ⁽²⁾ with their ground state (16 atoms, 80 k-points, further k-points of its own for the field's response): 2.9 min on 16 vCPUs (AMD EPYC).", "Together these used 64 vCPU-minutes."]}}